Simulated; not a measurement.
{"formula": "LiBa4CuO4(CO3)2", "space_group": "I-42m", "property": "refractive index and optical absorption", "method": {"name": "r²SCAN by independent particles, moved to HSE06's gap, without excitons, local fields, phonons or spin–orbit coupling", "program": "dft"}, "notes": ["Local fields, which are strong in a molecule or a molecular ion, would lower the index most along its bonds, and can halve the birefringence, though they hardly changed a carbonate's.", "The onsets share the error of HSE06's gap. In our one test on a compound with trivalent Cu, Ag or Au, the mixed-valent AgO, HSE06's gap was a few tenths of an eV narrower than the measured one, though it often overstates other metals' gaps between d levels.", "Coordinates of k are in the reciprocal axes of the conventional cell.", "The remaining notes are on the crystal's structure and ground state.", "In our tests on oxides and fluorides of Cu or Ag that is beyond divalent, the gap in r²SCAN was typically 45 to 65% narrower than HSE06's, which may itself be too wide."], "caution": "Some of these results are doubtful; see the notes after them.", "structure": {"cell": {"a": 5.761, "c": 15.256}, "sites": [["Li", "2a", 0, 0, 0], ["Ba", "8h", 0, 0.5, 0.1178], ["Cu", "2b", 0, 0, 0.5], ["C", "4e", 0, 0, 0.2262], ["O", "4e", 0, 0, 0.1409], ["O", "8i", 0.1381, 0.1381, 0.2666], ["O", "8i", 0.2269, 0.2269, 0.5015]], "relaxed_in": "r²SCAN", "starting_structure": "a calculated one from the Materials Project"}, "values": {"refractive_index_at_long_wavelengths": 1.88, "electronic_permittivity": 3.53, "refractive_index_at_589_nm": 1.93, "refractive_index_at_589_nm_by_polarisation": {"across c": 1.98, "along c": 1.84}, "birefringence_at_long_wavelengths": 0.099, "birefringence_at_589_nm": 0.143, "abbe_number": 20, "onset_of_direct_absorption_at_1_per_μm_eV": 3.56, "onset_above_band_gap_eV": 0.87, "onset_of_direct_absorption_at_10_per_μm_eV": 3.6, "direct_absorption_at_589_nm_per_μm": 0, "efficiency_of_an_ideal_solar_cell_0.5_μm_thick_by_direct_absorption_percent": 0.8}, "ground_state": {"method": "r²SCAN", "program": "dft", "energy_above_hull_meV_per_atom": 0, "magnetic_order": "none"}, "notes_on_the_results": {"notes": ["The shift to HSE06's gap, of 1.49 eV, is probably set by d or f levels. It would then be false for the other transitions, and this spectrum far from the real one.", "Every transition is moved up by 1.49 eV, which makes the least direct gap 3.43 eV, as in HSE06. The band gap in HSE06 is 2.69 eV, and without phonons nothing is absorbed between the two.", "The transition across r²SCAN's least direct gap, at the zone-boundary point k = (0.5, 0.5, 0), is forbidden or nearly so: its Kane energy 2|p|²/m is under 0.01 eV. The first transition at that point whose mean Kane energy is 1 eV or more lies 1.69 eV higher.", "Some polarisation reaches 1 per μm at 3.56 eV, and at 4.23 eV all of them do, a spread of 0.67 eV. By axis, it is first reached at 3.56 eV across c and 4.23 eV along c.", "Up to 10 eV, the mean ε₂, smoothed, has 5 peaks, of which the lowest in energy and the most prominent are 2.3 at 3.7 eV, 2.5 at 5.4 eV, 1.3 at 7.4 eV and 5.7 at 9.4 eV.", "Sunlight (AM1.5G) offers 4.1 mA/cm² above the band gap of 2.69 eV, of which a film 500 nm thick on a mirror, with no reflection at its front, absorbs 0.4 by direct transitions. With only the radiative loss of a perfect absorber with that gap, a film's efficiency would be 0.8%. With so indirect a gap a real film also absorbs with a phonon's help, as silicon does, and could be far more efficient.", "If this gap lies between the filled and the empty d levels of Cu, HSE06 may overstate it, since in pyrite it sets such levels over 1 eV farther apart than GW does (Zhang and Jiang, 2021, Front. Chem. 9, 747972). The onsets would then be too high, and the index too low.", "In hindsight, the test on AgO probably shows no error of HSE06's."], "on_the_method": {"known_error": "In our test on pyrite, in which so large a shift was set by d levels, this method put the edge of absorption over 1 eV too high."}}, "run_times": {"this_property": ["HSE06 single point with band energies (18 atoms, 75 k-points, bands at 4 k-points): 50 s on 16 vCPUs (AMD EPYC).", "r²SCAN single point with independent-particle optics, 2 runs (18 atoms, 75 k-points): 17 s (1 k-point for the optics, 46 empty bands) and 6.3 min (75 empty bands) on 4 vCPUs (AMD EPYC).", "Together these used 40 vCPU-minutes."]}}